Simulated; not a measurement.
{"formula": "Ni8As2P", "space_group": "C2/m", "property": "relaxed structure and formation energy", "method": {"name": "r²SCAN", "program": "dft", "known_error": "On compounds other than oxides and halides in our tests, it missed measured formation enthalpies by 0.06 eV per atom and volumes by 1.6% on average. Its competing phases and elements may have used any of our builds. Put on one zero, their energies agreed within 0.13 meV per atom in nine of ten, but about one magnetic run in fifty ended in another state."}, "notes": ["A learned potential took the relaxation's first steps, and DFT finished it. No distortion of lower symmetry was looked for, except any that an order of spins or orbitals brings, so the crystal may be unstable against one.", "The hull is built from a list of measured and predicted phases of these elements, in the same method. Most of those were relaxed by a learned potential and then loosely by DFT, which in a few left the potential's cell as it was.", "In our tests the cohesive energies of 22 transition metals missed by 0.4 eV per atom on average, and a compound carries its elements' errors in proportion.", "The states at the Fermi level are averaged over about 0.1 eV.", "A label such as Ni1 counts that element's sites, in the structure's order.", "Our list of phases has no other structure of this formula, so none was compared."], "structure": {"cell": {"a": 12.767, "b": 3.754, "c": 5.722, "beta": 114.22}, "sites": [["Ni", "4i", 0.0856, 0, 0.4309], ["Ni", "4i", 0.166, 0, 0.939], ["Ni", "4i", 0.3085, 0, 0.7141], ["Ni", "4i", 0.4716, 0, 0.181], ["As", "4i", 0.3255, 0, 0.3264], ["P", "2a", 0, 0, 0]], "relaxed_in": "r²SCAN", "before_relaxation": {"source": "a calculated one from the Alexandria database", "space_group": "C2/m", "cell": {"a": 12.916, "b": 3.815, "c": 5.706, "beta": 113.38}, "sites": [["Ni", "4i", 0.0881, 0, 0.4314], ["Ni", "4i", 0.1643, 0, 0.94], ["Ni", "4i", 0.3086, 0, 0.7185], ["Ni", "4i", 0.4734, 0, 0.1872], ["As", "4i", 0.3242, 0, 0.3246], ["P", "2a", 0, 0, 0]]}}, "values": {"formation_energy_eV_per_atom": -0.264, "energy_above_hull_meV_per_atom": 34, "cohesive_energy_eV_per_atom": 4.48, "band_gap_eV": 0.0, "states_at_fermi_level_per_eV_per_atom": 0.41, "unenhanced_sommerfeld_coefficient_mJ_per_K2_per_mol_of_atoms": 0.98, "density_g_per_cm3": 8.64, "volume_Å3_per_atom": 11.37, "magnetic_order": "none", "dimensions_of_bonding": 3, "is_polar": false, "nearest_neighbours_Å": {"Ni–P": 2.24, "Ni–As": 2.31}, "neighbours": {"Ni1": "1 P at 2.25 Å, 2 As at 2.33 Å and 7 Ni at 2.45 to 2.66 Å", "Ni2": "1 P at 2.28 Å, 3 As (1 at 2.31 and 2 at 2.44 Å) and 8 Ni at 2.47 to 2.72 Å [NiPAs₃ tetrahedron, angles 100 to 112°]", "Ni3": "3 As (1 at 2.32 and 2 at 2.48 Å) and 8 Ni at 2.62 to 2.65 Å", "Ni4": "2 P at 2.24 Å, 1 As at 2.33 Å and 7 Ni at 2.45 to 2.63 Å [1 more As at 2.94 Å]", "As": "9 Ni at 2.31 to 2.48 Å", "P": "8 Ni (4 at 2.24, 2 at 2.25 and 2 at 2.28 Å)"}, "lowest_mixture_of_other_formulas": [{"formula": "Ni12As5", "space_group": "I4/m", "share_of_atoms": 0.618, "formation_energy_eV_per_atom": -0.224, "structure_is_by_analogy": true}, {"formula": "Ni3P", "space_group": "I-4", "share_of_atoms": 0.364, "formation_energy_eV_per_atom": -0.438, "structure_is_from": "the Materials Project"}, {"formula": "Ni", "share_of_atoms": 0.018}], "energy_above_that_mixture_meV_per_atom": 34}, "notes_on_the_results": {"notes": ["Through its 1 to 3 As and 0 to 2 P, each Ni shares edges with 2 to 6 Ni, and corners with 16 to 19 Ni (Ni–P/As–Ni 66 to 180°).", "The formation energy is relative to ferromagnetic fcc Ni, black As (not its usual form) and black P (measured enthalpies usually start from red P or else from white P, which lies higher).", "The relaxed crystal is itself among the listed phases, one from Alexandria.", "No lower state came from starting with parallel spins."]}, "run_times": {"relaxation_and_ground_state": ["The learned potential PET-OMat, first guess at the structure, which DFT may not use (11 atoms): 11 s on 4 vCPUs (Intel Xeon).", "r²SCAN single point, 2 runs (11 atoms): 15 s (240 k-points, light settings) and 16 s (72 k-points, spin-polarised) on 4 vCPUs (AMD EPYC).", "r²SCAN single point, 3 runs (11 atoms): from 9 s (240 k-points, spin-polarised, light settings) to 18 s (972 k-points) on 16 vCPUs (AMD EPYC), summing to 38 s.", "r²SCAN relaxation (11 atoms, 320 k-points, 7 steps): 18 s on 16 vCPUs (AMD EPYC).", "r²SCAN single point with band energies (11 atoms, 384 k-points, bands at 483 k-points): 25 s on 16 vCPUs (AMD EPYC).", "Together these used 24 vCPU-minutes."]}}